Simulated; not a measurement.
{"material": "amorphous Al₃₇Si₃₄La₂₉ oxide", "nominal_atomic_percent": {"Al": 13.86, "La": 10.86, "O": 62.55, "Si": 12.73}, "how_its_cells_were_made": "The learned potential PET-MAD-S 1.6 cooled 6 melts of about 102 atoms (starting temperature 3900 to 4200 K) at 85 to 93 K/ps, with its pressure corrected to DFT's, to 45% of their starting temperature, and then to 300 K in a few ps. VASP, in r²SCAN+rVV10 without spin, then relaxed each glass's atoms and volume at 0 K. Springs kept the hot anions from pairing. So fast a quench leaves more disorder than a real glass has, and the composition may really crystallise or unmix.", "cells": 6, "density": {"method": "The volume that VASP's r²SCAN+rVV10 gave after the learned potential's quench.", "known_error": "It was 4% from the measured density (root mean square) in 45 oxide glasses and dense films.", "g_per_cm3": 4.06}, "thermal_conductivity": {"method": "Calculated by the harmonic theory of Allen and Feldman, in r²SCAN+rVV10 without spin, by our plane-wave PAW DFT code. That relaxed each cell's atoms again at its volume, to 0.003 eV/Å, and found its force constants by perturbation theory, at 500 eV and Γ. They were interpolated to 4×4×4 wavevectors, with the long-ranged forces of the Born charges. A mode's diffusivity sums its couplings to the others by the heat flux, and we gave that sum's delta function a Gaussian's standard deviation of 1.3 meV, which is four spacings of the lower half of the modes. The modes have Bose–Einstein statistics, and the structure is frozen at every temperature. Anharmonicity, the long free paths of sound waves, any electrons' heat and a film's interfaces are left out.", "known_error": "It usually reads low, and it failed its check on films. For about 55 bulk oxide glasses at room temperature, it gave a median 0.8 of the measured value, and 0.65 to 1.1 for eight in ten. About a quarter of those were measured as diffusivities, which we multiplied by our own heat capacities. For 19 oxide and nitride films the median was 0.8 too, but that range was 0.5 to 1.6, and it predicted the changes between one laboratory's films no better than assuming none. In–Zn and In–Ga–Zn oxides read 0.45 to 0.75, and no oxide of Hf or Zr could be checked. Other temperatures are nearly unchecked, and the cold values can be much lower still, as Si₃N₄'s was at 100 K.", "numerical_tests": "In tests on three to fourteen oxide cells each, other k-points, a higher cutoff or HSE06 moved the value at 300 K by under 2%. Twice the atoms moved Al₂O₃'s by 2%, and SiO₂'s by −1 ± 8%. VASP's force constants, with our own sum, agreed within 3% in two cells.", "cautions": ["Some of these results are doubtful; see the notes after them."], "at_300_k_w_per_m_k": 0.772, "its_standard_error_over_the_cells": 0.02, "by_cell_at_300_k_w_per_m_k": {"1": 0.755, "2": 0.746, "3": 0.856, "4": 0.743, "5": 0.783, "6": 0.751}, "thermal_diffusivity_at_300_k_mm2_per_s": 0.366, "by_temperature_w_per_m_k": {"100 K": 0.384, "150 K": 0.533, "200 K": 0.64, "250 K": 0.716, "300 K": 0.772, "400 K": 0.845, "500 K": 0.888, "600 K": 0.915}, "notes_on_the_results": {"cautions": ["In cell 4, some interpolated modes away from Γ are imaginary, and are left out."]}}, "minimum_thermal_conductivity": {"method": "Cahill and Pohl's formula, for comparison, with the speeds of sound from Voigt's averages of VASP's r²SCAN+rVV10 elastic constants. For those a learned potential proposed how the ions follow a strain.", "known_error": "For about 75 oxides and nitrides, the value at 300 K was a median 1.0 times the measured one, and 0.7 to 1.6 for eight in ten. Such cells' Young's moduli average about a fifth under the measured ones, so the speeds are probably a tenth low.", "longitudinal_and_transverse_speeds_km_per_s": [5.54, 2.89], "at_300_k_w_per_m_k": 0.99, "at_high_temperature_w_per_m_k": 1.1}, "thermodynamics": {"method": "Our harmonic sums over the same r²SCAN+rVV10 modes of our DFT code, at constant volume.", "known_error": "They weren't checked against measurements. They leave out anharmonicity, expansion, the glass transition and the configurational entropy.", "heat_capacity_j_per_g_k": {"100 K": 0.204, "150 K": 0.31, "200 K": 0.396, "250 K": 0.465, "300 K": 0.519, "400 K": 0.597, "500 K": 0.646, "600 K": 0.678}, "vibrational_entropy_at_300_k_j_per_k_and_mole_of_atoms": 17.1, "zero_point_energy_mev_per_atom": 85.1}, "vibrations": {"method": "Our sums over the same harmonic r²SCAN+rVV10 modes and Allen–Feldman diffusivities of our DFT code, with the cells pooled. A participation ratio is 1 where all atoms share a mode's energy equally.", "known_error": "They weren't checked against measurements. In four cells of various glasses, VASP's wavenumbers agreed within about 5 cm⁻¹ (root mean square). So small a cell describes the lowest band poorly, and overstates a localised mode's participation ratio.", "columns": ["per cent of the modes", "their mean diffusivity in mm²/s", "per cent of the conductivity at 300 K", "their mean participation ratio at Γ", "per cent of the infrared intensity at Γ, by the Born charges of every cell"], "by_wavenumber_per_cm": {"0 to 100": [7.9, 0.631, 19.9, 0.16, 1.2], "100 to 200": [15.3, 0.428, 25.5, 0.36, 5.4], "200 to 300": [14.2, 0.368, 18.7, 0.45, 6.6], "300 to 400": [13.2, 0.342, 14.6, 0.42, 8.7], "400 to 500": [11.6, 0.325, 10.5, 0.41, 12.2], "500 to 600": [8.1, 0.242, 4.6, 0.32, 6.8], "600 to 700": [7.0, 0.204, 2.8, 0.25, 8.4], "700 to 800": [5.1, 0.134, 1.0, 0.14, 9.9], "800 to 900": [5.3, 0.088, 0.5, 0.09, 11.1], "900 to 1000": [7.0, 0.168, 1.1, 0.14, 17.8], "1000 to 1100": [4.4, 0.176, 0.5, 0.09, 9.6], "1100 to 1200": [0.9, 0.13, 0.1, 0.04, 2.2], "1200 to 1300": [0.1, 0.036, 0.0, 0.02, 0.1]}}, "dielectric_response": {"method": "Perturbation theory in r²SCAN+rVV10 by our DFT code, on a shifted 2×2×2 mesh, with the ions' part from the harmonic modes at Γ. One soft mode can dominate that part in a cell, so these are medians over every cell.", "known_error": "These weren't themselves checked against measurements. In 356 oxide cells both constants were a median 2% above those of a method in VASP, whose static constant erred by about 25% against measured oxides. That one was 1.6 to 1.8 times too high for five of nine films with much La or Zr, and only 0.4 to 0.6 of the four highest measured constants, those of Nb₂O₅, SrTa₂O₆, LaLuO₃ and a bismuth borate.", "electronic_dielectric_constant": 3.07, "static_dielectric_constant": 11.5, "mean_born_charges_e": {"Al": 2.76, "La": 3.97, "O": -1.95, "Si": 3.19}}, "run_times": ["r²SCAN+rVV10 relaxation, perturbation theory with a field and Allen–Feldman sums in our DFT code, 6 runs (99 to 104 atoms): 348 to 588 s each on 16 vCPUs (AMD EPYC)."]}